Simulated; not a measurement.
{"series": "Wet etching by water, with 3 further water molecules: Si–GeH₃, with GeH₃ or OSiH₃ on the centre", "what_changes": "the number of OSiH₃ groups on the centre", "about": "These values are gathered from the members' own records, and the series may have further members that aren't given here. A pair of members is compared in the methods that have both. The methods disagree on it if two put it in opposite orders, each by more than any stated margin, and it's otherwise too close to tell if one is within that margin. Signs are counted likewise. A percentage is null where the mean size is within the margin. Agreement between methods doesn't show that they're right.", "quantities": [{"quantity": "the free-energy barrier at 25 °C, in kJ/mol, as the largest rise from the separate reactants, their complex or an intermediate", "methods_and_checks": ["Each cluster is a free molecule, whose name gives the bond that breaks after a dash, or as atoms 1 and 2 of its SMILES, and one step's rate isn't a film's etch rate. The functionals' values are def2-TZVPD single points by PySCF 2.15.1, in SMD water unless another continuum is named, on B3LYP-D4's structures, which a learned potential proposed, and with B3LYP-D4's vibrations. Any CCSD(T) is Psi4 1.11's DLPNO, with MP2's correction to the basis limit and ωB97M-V's solvation. The separate reactants are the cluster alone, and the etchant with its waters, each at 1 mol/L but for water, which is pure. Every method's barrier is along the path whose top is the lowest found by ωB97M-V, though it may start from a minimum beside that path, and every method's highest free energy is on that same path, which needn't be the lowest by the other methods. These calculations missed their check against measurements. ωB97M-V's barriers are 13 kJ/mol (17%) off on average for molecules in water, and order 49 of 53 clearly different pairs rightly, but its differences are about as far off as the measured ones are large. Against films' etch rates it's 27 kJ/mol (30%) off for Si, Ge and their compounds, and 44 (54%) too low for metals' oxides. It orders only 24 of 35 clear pairs of films rightly, and wrongly makes nitride faster than silica in dilute HF, and Ge slower than Si in H₂O₂."], "members": [{"member": "Si(GeH₃)₃–GeH₃", "note": "Direct. Its record lists a doubt.", "ωB97M-V": 136.5, "PBE0-D3(BJ)": 144.9, "r²SCAN-D4": 140.2, "LC-ωPBE-D3(BJ)": 155.2, "ωB97M-V in C-PCM": 164.9}, {"member": "Si(OSiH₃)(GeH₃)₂–GeH₃", "note": "Direct.", "ωB97M-V": 86.2, "PBE0-D3(BJ)": 84.4, "r²SCAN-D4": 78.8, "LC-ωPBE-D3(BJ)": 94.0, "ωB97M-V in C-PCM": 97.1}, {"member": "Si(OSiH₃)₂(GeH₃)–GeH₃", "note": "Direct.", "ωB97M-V": 71.8, "PBE0-D3(BJ)": 76.8, "r²SCAN-D4": 69.6, "LC-ωPBE-D3(BJ)": 87.0, "ωB97M-V in C-PCM": 81.0}, {"member": "Si(OSiH₃)₃–GeH₃", "note": "Associative.", "ωB97M-V": 92.3, "PBE0-D3(BJ)": 94.9, "r²SCAN-D4": 88.7, "LC-ωPBE-D3(BJ)": 105.6, "ωB97M-V in C-PCM": 100.1}], "agreement": {"margin": 4.0, "all methods": {"on_each_member's_sign": {"agree": 4, "disagree": 0}, "on_each_pair's_order": {"agree": 5, "disagree": 0, "too_close_to_tell": 1}}, "PBE0-D3(BJ) against ωB97M-V": {"on_each_member's_sign": {"agree": 4, "disagree": 0}, "on_each_pair's_order": {"agree": 6, "disagree": 0}, "mean_difference": 3.55, "mean_absolute_difference_as_percent_of_the_mean_size": 4.6, "mean_absolute_difference_in_changes_between_members_as_percent_of_their_mean_size": 16.5}, "r²SCAN-D4 against ωB97M-V": {"on_each_member's_sign": {"agree": 4, "disagree": 0}, "on_each_pair's_order": {"agree": 6, "disagree": 0}, "mean_difference": -2.38, "mean_absolute_difference_as_percent_of_the_mean_size": 4.4, "mean_absolute_difference_in_changes_between_members_as_percent_of_their_mean_size": 17.3}, "LC-ωPBE-D3(BJ) against ωB97M-V": {"on_each_member's_sign": {"agree": 4, "disagree": 0}, "on_each_pair's_order": {"agree": 6, "disagree": 0}, "mean_difference": 13.7, "mean_absolute_difference_as_percent_of_the_mean_size": 14.2, "mean_absolute_difference_in_changes_between_members_as_percent_of_their_mean_size": 17.3}, "ωB97M-V in C-PCM against ωB97M-V": {"on_each_member's_sign": {"agree": 4, "disagree": 0}, "on_each_pair's_order": {"agree": 5, "disagree": 0, "too_close_to_tell": 1}, "mean_difference": 14.1, "mean_absolute_difference_as_percent_of_the_mean_size": 14.6, "mean_absolute_difference_in_changes_between_members_as_percent_of_their_mean_size": 31.7}}}, {"quantity": "the path's highest free energy above the separate reactants at 25 °C, in kJ/mol", "methods_and_checks": ["Each cluster is a free molecule, whose name gives the bond that breaks after a dash, or as atoms 1 and 2 of its SMILES, and one step's rate isn't a film's etch rate. The functionals' values are def2-TZVPD single points by PySCF 2.15.1, in SMD water unless another continuum is named, on B3LYP-D4's structures, which a learned potential proposed, and with B3LYP-D4's vibrations. Any CCSD(T) is Psi4 1.11's DLPNO, with MP2's correction to the basis limit and ωB97M-V's solvation. The separate reactants are the cluster alone, and the etchant with its waters, each at 1 mol/L but for water, which is pure. Every method's barrier is along the path whose top is the lowest found by ωB97M-V, though it may start from a minimum beside that path, and every method's highest free energy is on that same path, which needn't be the lowest by the other methods. These calculations missed their check against measurements. ωB97M-V's barriers are 13 kJ/mol (17%) off on average for molecules in water, and order 49 of 53 clearly different pairs rightly, but its differences are about as far off as the measured ones are large. Against films' etch rates it's 27 kJ/mol (30%) off for Si, Ge and their compounds, and 44 (54%) too low for metals' oxides. It orders only 24 of 35 clear pairs of films rightly, and wrongly makes nitride faster than silica in dilute HF, and Ge slower than Si in H₂O₂."], "members": [{"member": "Si(GeH₃)₃–GeH₃", "ωB97M-V": 136.5, "PBE0-D3(BJ)": 144.9, "r²SCAN-D4": 140.2, "LC-ωPBE-D3(BJ)": 155.2, "ωB97M-V in C-PCM": 164.9}, {"member": "Si(OSiH₃)(GeH₃)₂–GeH₃", "ωB97M-V": 86.2, "PBE0-D3(BJ)": 84.4, "r²SCAN-D4": 78.8, "LC-ωPBE-D3(BJ)": 94.0, "ωB97M-V in C-PCM": 97.1}, {"member": "Si(OSiH₃)₂(GeH₃)–GeH₃", "ωB97M-V": 71.8, "PBE0-D3(BJ)": 76.8, "r²SCAN-D4": 69.6, "LC-ωPBE-D3(BJ)": 87.0, "ωB97M-V in C-PCM": 81.0}, {"member": "Si(OSiH₃)₃–GeH₃", "ωB97M-V": 92.3, "PBE0-D3(BJ)": 94.9, "r²SCAN-D4": 88.7, "LC-ωPBE-D3(BJ)": 105.6, "ωB97M-V in C-PCM": 100.1}], "agreement": {"margin": 4.0, "all methods": {"on_each_member's_sign": {"agree": 4, "disagree": 0}, "on_each_pair's_order": {"agree": 5, "disagree": 0, "too_close_to_tell": 1}}, "PBE0-D3(BJ) against ωB97M-V": {"on_each_member's_sign": {"agree": 4, "disagree": 0}, "on_each_pair's_order": {"agree": 6, "disagree": 0}, "mean_difference": 3.55, "mean_absolute_difference_as_percent_of_the_mean_size": 4.6, "mean_absolute_difference_in_changes_between_members_as_percent_of_their_mean_size": 16.5}, "r²SCAN-D4 against ωB97M-V": {"on_each_member's_sign": {"agree": 4, "disagree": 0}, "on_each_pair's_order": {"agree": 6, "disagree": 0}, "mean_difference": -2.38, "mean_absolute_difference_as_percent_of_the_mean_size": 4.4, "mean_absolute_difference_in_changes_between_members_as_percent_of_their_mean_size": 17.3}, "LC-ωPBE-D3(BJ) against ωB97M-V": {"on_each_member's_sign": {"agree": 4, "disagree": 0}, "on_each_pair's_order": {"agree": 6, "disagree": 0}, "mean_difference": 13.7, "mean_absolute_difference_as_percent_of_the_mean_size": 14.2, "mean_absolute_difference_in_changes_between_members_as_percent_of_their_mean_size": 17.3}, "ωB97M-V in C-PCM against ωB97M-V": {"on_each_member's_sign": {"agree": 4, "disagree": 0}, "on_each_pair's_order": {"agree": 5, "disagree": 0, "too_close_to_tell": 1}, "mean_difference": 14.1, "mean_absolute_difference_as_percent_of_the_mean_size": 14.6, "mean_absolute_difference_in_changes_between_members_as_percent_of_their_mean_size": 31.7}}}, {"quantity": "the free energy of the whole reaction with the neutral reagent, between separate molecules with no explicit water at 25 °C, in kJ/mol", "methods_and_checks": ["Each cluster is a free molecule, whose name gives the bond that breaks after a dash, or as atoms 1 and 2 of its SMILES, and one step's rate isn't a film's etch rate. The functionals' values are def2-TZVPD single points by PySCF 2.15.1, in SMD water unless another continuum is named, on B3LYP-D4's structures, which a learned potential proposed, and with B3LYP-D4's vibrations. Any CCSD(T) is Psi4 1.11's DLPNO, with MP2's correction to the basis limit and ωB97M-V's solvation. The separate reactants are the cluster alone, and the etchant with its waters, each at 1 mol/L but for water, which is pure.", "Against eight measured equilibria, ωB97M-V's net reactions are 28 kJ/mol (109%) too favourable for the four in which HF replaces a borate's OH, and 6 (47%) off on average for the rest."], "members": [{"member": "Si(GeH₃)₃–GeH₃", "ωB97M-V": -40.4, "PBE0-D3(BJ)": -23.0, "r²SCAN-D4": -36.6, "LC-ωPBE-D3(BJ)": -29.8, "CCSD(T)": -34.1, "ωB97M-V in C-PCM": -44.6}, {"member": "Si(OSiH₃)(GeH₃)₂–GeH₃", "ωB97M-V": -85.8, "PBE0-D3(BJ)": -67.3, "r²SCAN-D4": -81.2, "LC-ωPBE-D3(BJ)": -75.3, "CCSD(T)": -79.5, "ωB97M-V in C-PCM": -90.4}, {"member": "Si(OSiH₃)₂(GeH₃)–GeH₃", "ωB97M-V": -111.1, "PBE0-D3(BJ)": -94.2, "r²SCAN-D4": -108.9, "LC-ωPBE-D3(BJ)": -101.3, "CCSD(T)": -106.2, "ωB97M-V in C-PCM": -114.7}, {"member": "Si(OSiH₃)₃–GeH₃", "ωB97M-V": -110.4, "PBE0-D3(BJ)": -95.1, "r²SCAN-D4": -109.7, "LC-ωPBE-D3(BJ)": -100.6, "CCSD(T)": -107.8, "ωB97M-V in C-PCM": -114.5}], "agreement": {"margin": 4.0, "all methods": {"on_each_member's_sign": {"agree": 4, "disagree": 0}, "on_each_pair's_order": {"agree": 5, "disagree": 0, "too_close_to_tell": 1}}, "PBE0-D3(BJ) against ωB97M-V": {"on_each_member's_sign": {"agree": 4, "disagree": 0}, "on_each_pair's_order": {"agree": 5, "disagree": 0, "too_close_to_tell": 1}, "mean_difference": 17.0, "mean_absolute_difference_as_percent_of_the_mean_size": 19.6, "mean_absolute_difference_in_changes_between_members_as_percent_of_their_mean_size": 4.3}, "r²SCAN-D4 against ωB97M-V": {"on_each_member's_sign": {"agree": 4, "disagree": 0}, "on_each_pair's_order": {"agree": 5, "disagree": 0, "too_close_to_tell": 1}, "mean_difference": 2.82, "mean_absolute_difference_as_percent_of_the_mean_size": 3.2, "mean_absolute_difference_in_changes_between_members_as_percent_of_their_mean_size": 5.6}, "LC-ωPBE-D3(BJ) against ωB97M-V": {"on_each_member's_sign": {"agree": 4, "disagree": 0}, "on_each_pair's_order": {"agree": 5, "disagree": 0, "too_close_to_tell": 1}, "mean_difference": 10.2, "mean_absolute_difference_as_percent_of_the_mean_size": 11.7, "mean_absolute_difference_in_changes_between_members_as_percent_of_their_mean_size": 1.3}, "CCSD(T) against ωB97M-V": {"on_each_member's_sign": {"agree": 4, "disagree": 0}, "on_each_pair's_order": {"agree": 5, "disagree": 0, "too_close_to_tell": 1}, "mean_difference": 5.02, "mean_absolute_difference_as_percent_of_the_mean_size": 5.8, "mean_absolute_difference_in_changes_between_members_as_percent_of_their_mean_size": 5.3}, "ωB97M-V in C-PCM against ωB97M-V": {"on_each_member's_sign": {"agree": 4, "disagree": 0}, "on_each_pair's_order": {"agree": 5, "disagree": 0, "too_close_to_tell": 1}, "mean_difference": -4.13, "mean_absolute_difference_as_percent_of_the_mean_size": 4.7, "mean_absolute_difference_in_changes_between_members_as_percent_of_their_mean_size": 1.3}}}]}